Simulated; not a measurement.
{"formula": "C5H6Br2N2O2", "space_group": "Pnma", "property": "relaxed structure and formation energy", "method": {"name": "r²SCAN+rVV10", "program": "dft", "known_error": "On molecular and organic crystals with hydrogen in our tests, none with a Hubbard U, it put 14 formation energies 0.1 eV per atom below their measured enthalpies, and made volumes 5% too small, on average. Its competing phases and elements may have used any of our builds. Put on one zero, their energies agreed within 0.13 meV per atom in nine of ten, but about one magnetic run in fifty ended in another state."}, "notes": ["A learned potential took the relaxation's first steps, and DFT finished it. No distortion of lower symmetry was looked for, except any that an order of spins or orbitals brings, so the crystal may be unstable against one.", "The hull is built from a list of measured and predicted phases of these elements, in the same method. Most of those were relaxed by a learned potential and then loosely by DFT, which in a few left the potential's cell as it was.", "The formation energy leaves out zero-point energy, which matters with so much hydrogen.", "The cohesive energy is relative to free atoms, and not to free molecules.", "An organic compound can lie far above the hull and still keep, since its bonds change only over high barriers.", "The groups are judged by their atoms' distances, and leave out bonds to metals.", "A label such as C1 counts that element's sites, in the structure's order.", "The formation energy is relative to graphite, H₂ molecules, O₂ molecules, N₂ molecules and solid Br₂.", "Our list of phases has no other structure of this formula, so none was compared.", "In a crystal of molecules, the gap in r²SCAN+rVV10 was typically 35 to 45% narrower than by G₀W₀ in our tests."], "values": {"formation_energy_eV_per_atom": -0.221, "energy_above_hull_meV_per_atom": 344, "cohesive_energy_eV_per_atom": 4.39, "band_gap_eV": 3.12, "gap_is_direct": true, "least_direct_gap_eV": 3.12, "density_g_per_cm3": 2.44, "volume_Å3_per_atom": 11.42, "magnetic_order": "none", "covalent_groups_of_non_metals_per_formula_unit": {"C5H6Br2N2O2": 1}, "dimensions_of_bonding": 0, "is_polar": false, "nearest_neighbours_Å": {"C–H": 1.09, "C–O": 1.21, "C–N": 1.35, "N–Br": 1.84}, "neighbours": {"C1": "1 O at 1.21 Å, 1 N at 1.36 Å (O–C–N 128°) and 1 C at 1.54 Å", "C2": "1 N at 1.47 Å and 3 C (2 at 1.52 and 1 at 1.54 Å)", "C3": "1 O at 1.21 Å and 2 N at 1.35 and 1.43 Å", "C4": "3 H at 1.09 Å and 1 C at 1.52 Å", "H1, H2 and H3": "1 C at 1.09 Å", "O1 and O2": "1 C at 1.21 Å", "N1 and N2": "2 C at 1.35 to 1.47 Å (114 to 115° apart) and 1 Br at 1.84 to 1.86 Å", "Br1 and Br2": "1 N at 1.84 to 1.86 Å"}, "lowest_mixture_of_other_formulas": [{"formula": "NH4Br", "space_group": "P-43m", "share_of_atoms": 0.441, "formation_energy_eV_per_atom": -0.6, "structure_is_from": "the Materials Project"}, {"formula": "C", "share_of_atoms": 0.235}, {"formula": "CO2", "space_group": "Pa-3", "share_of_atoms": 0.176, "formation_energy_eV_per_atom": -1.384, "structure_is_from": "the Materials Project"}, {"formula": "NH4Br3", "space_group": "Pnma", "share_of_atoms": 0.118, "formation_energy_eV_per_atom": -0.467, "structure_is_by_analogy": true}, {"formula": "N2", "space_group": "P4_2/mnm", "share_of_atoms": 0.029, "formation_energy_eV_per_atom": -0.047, "structure_is_from": "the Materials Project"}], "energy_above_that_mixture_meV_per_atom": 344}, "measured": ["Measured at 291 K: a = 7.975 Å, b = 7.920 Å and c = 13.315 Å (Kruszynski, Acta Crystallographica C, 2007; COD 2016041). The relaxed volume is 7.6% smaller. In the measured cell, the relaxed fractional coordinates put every atom but H within 0.14 Å of its measured place, and every H within 0.27 Å. A measured place of H is often rough, above all where it was found with X-rays, which hardly see H and put it too near the atom that it is bonded to.", "Measured: volume 12.37 Å³/atom (291 K, diffraction)."], "structure": {"cell": {"a": 7.877, "b": 7.482, "c": 13.182}, "sites": [["C", "4c", 0.1316, 0.25, 0.0575], ["C", "4c", 0.2993, 0.25, 0.1174], ["C", "4c", 0.3533, 0.25, 0.9402], ["C", "8d", 0.1867, 0.5821, 0.6817], ["H", "8d", 0.0678, 0.5862, 0.7239], ["H", "8d", 0.1894, 0.0387, 0.6357], ["H", "8d", 0.2101, 0.0784, 0.2367], ["O", "4c", 0.4201, 0.25, 0.8576], ["O", "4c", 0.4906, 0.25, 0.4053], ["N", "4c", 0.1746, 0.25, 0.9575], ["N", "4c", 0.4229, 0.25, 0.0338], ["Br", "4c", 0.0282, 0.25, 0.8487], ["Br", "4c", 0.1567, 0.25, 0.4473]], "relaxed_in": "r²SCAN+rVV10", "before_relaxation": {"source": "a measured one from the Crystallography Open Database", "space_group": "Pnma", "cell": {"a": 7.975, "b": 7.92, "c": 13.315}, "sites": [["C", "4c", 0.1337, 0.25, 0.0512], ["C", "4c", 0.2957, 0.25, 0.113], ["C", "4c", 0.3554, 0.25, 0.9381], ["C", "8d", 0.1928, 0.591, 0.6764], ["H", "8d", 0.0899, 0.5919, 0.7137], ["H", "8d", 0.1954, 0.0063, 0.6334], ["H", "8d", 0.2141, 0.0868, 0.222], ["O", "4c", 0.425, 0.25, 0.8585], ["O", "4c", 0.4933, 0.25, 0.415], ["N", "4c", 0.1798, 0.25, 0.9527], ["N", "4c", 0.4202, 0.25, 0.0314], ["Br", "4c", 0.0386, 0.25, 0.8439], ["Br", "4c", 0.1483, 0.25, 0.4484]]}}, "notes_on_the_results": {"notes": ["Its volume ends 8% smaller than in the measured structure from which it began. The calculation leaves out thermal and zero-point expansion.", "The strongest bonds, judged by their lengths, form separate C₅H₆O₂N₂Br₂ groups, and the shortest contact between those is H–H at 2.25 Å. Between atoms other than H it is O–Br at 2.69 Å.", "No moments survive from a start with parallel spins.", "The band gap is direct, at Γ. The conduction bands are as low at the zone-boundary point k = (0, 0, 0.5), to within 0.01 eV. Here k is in the reciprocal axes of the conventional cell."]}, "run_times": {"relaxation_and_ground_state": ["The learned potential PET-MAD, first guess at the structure, which DFT may not use (68 atoms): 21 s on 4 vCPUs (Intel Xeon).", "r²SCAN+rVV10 single point (68 atoms, 18 k-points, spin-polarised): 12 s on 16 vCPUs (AMD EPYC).", "r²SCAN+rVV10 relaxation, 3 runs (68 atoms): from 8 s (18 k-points, 2 steps) to 66 s (18 k-points, 11 steps) on 16 vCPUs, summing to 96 s.", "r²SCAN+rVV10 single point with band energies, 2 runs (68 atoms, 18 k-points): 7 s (bands at 8 k-points) and 13 s (bands at 37 k-points) on 16 vCPUs (AMD EPYC).", "Together these used 36 vCPU-minutes."]}}